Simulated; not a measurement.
{"formula": "CsAgBiF6", "space_group": "P1", "property": "magnetic ground state among collinear orders", "method": {"name": "r²SCAN", "program": "dft", "known_error": "On insulators without a U in our tests, it told rightly whether a magnet has a net moment or is an antiferromagnet in 124 of 135, missed measured ordered moments by 0.4 μB on average, and gave an order to 9 of 22 that really have none. Its competing phases and elements may have used any of our builds. Put on one zero, their energies agreed within 0.13 meV per atom in nine of ten, but about one magnetic run in fifty ended in another state."}, "notes": ["The moments are spins alone, and a site's is that within a sphere whose radius is about 0.4 of its atom's shortest bond.", "A label such as F2 counts that element's sites, in the structure's order.", "The values with spin–orbit coupling rest on a further run, with no atom moved and the spins started along c. All the others leave it out."], "caution": "Some of these results are doubtful; see the notes after them.", "values": {"magnetic_order": "antiferromagnetic", "kind_of_order_is_decided_in_this_method": true, "net_moment_μB_per_formula_unit": 0.0, "site_moments_μB": {"Ag": [0.54, -0.54], "F2": [0.09, -0.09], "F3": [0.14, -0.14], "F4": [0.07, -0.07], "F5": [0.12, -0.12]}, "with_spin_orbit": {"sizes_of_spin_moments_μB": {"Ag": 0.54}}, "without_it_on_the_same_k_points": {"sizes_of_spin_moments_μB": {"Ag": 0.54}}, "list_of_orders": [{"order": "the ground state's order (spins opposed in none of the Ag–Ag pairs at 4.54 Å, all at 6.08 Å and all at 6.71 Å)", "energy_meV_per_magnetic_atom": -0.5}, {"order": "spins opposed in all of the Ag–Ag pairs at 4.54 Å, all at 6.08 Å and all at 6.71 Å", "energy_meV_per_magnetic_atom": -0.5}, {"order": "spins opposed in none of the Ag–Ag pairs at 4.54 Å, none at 6.08 Å and all at 6.71 Å", "energy_meV_per_magnetic_atom": -0.5}, {"order": "spins opposed in all of the Ag–Ag pairs at 4.54 Å, none at 6.08 Å and all at 6.71 Å", "energy_meV_per_magnetic_atom": -0.5}, {"order": "parallel spins", "energy_meV_per_magnetic_atom": 0}]}, "structure": {"cell": {"a": 4.538, "b": 6.076, "c": 6.71, "alpha": 115.2, "beta": 92.13, "gamma": 89.22}, "sites": [["Cs", "1a", 0, 0, 0], ["Ag", "1a", 0.6434, 0.3224, 0.6707], ["Bi", "1a", 0.5581, 0.6709, 0.3315], ["F", "1a", 0.4846, 0.3006, 0.2632], ["F", "1a", 0.4777, 0.5996, 0.9618], ["F", "1a", 0.459, 0.0426, 0.7178], ["F", "1a", 0.8105, 0.6002, 0.5931], ["F", "1a", 0.8639, 0.0253, 0.4363], ["F", "1a", 0.9669, 0.5548, 0.1859]], "relaxed_in": "r²SCAN", "starting_structure": "a calculated one from the Alexandria database"}, "ground_state": {"method": "r²SCAN", "program": "dft", "energy_above_hull_meV_per_atom": 81}, "notes_on_the_results": {"notes": ["By their coarse meshes of k-points, the list's energies can be several meV off.", "The lowest orders that were compared lie within 1 meV per magnetic atom of each other, so in this method the crystal would order only below about 10 K, if at all, unless other pairs of spins couple more strongly.", "The crystal's relaxation moved far from the starting structure.", "Spins are parallel out to 4.54 Å, and opposed in all of the Ag–Ag pairs at 6.08 Å and in all at 6.71 Å. The spins form alternating (0 1 −1) layers, 5.4 Å apart.", "This is the lowest state found from 13 collinear starts. The list's distances and energies, per Ag, are from rougher runs with fewer k-points, on the structure relaxed from parallel spins. With the full k-points, and relaxed only where that promised a gain, this state lies 0.5 meV per Ag below parallel spins. Relaxing this order promised next to no gain, so its structure is the one to which the parallel start relaxed. The list leaves out further states, from 0.0 up.", "Without a U, the gap in r²SCAN of a compound with moments on an open d shell can be several times too narrow."]}}